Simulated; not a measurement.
{"formula": "MgAl2Si6O16", "space_group": "P1", "property": "effective masses", "method": {"name": "r²SCAN without spin–orbit coupling or phonons, as the bare bands' conductivity masses, averaged over each edge's carriers at 300 K", "program": "The DFT code and BoltzTraP2 26.3.1", "known_error": "We have no test on bands as narrow as its holes', whose masses depend strongly on the functional, and whose real carriers often hop as small polarons, while in our tests the electrons' masses of 12 semiconductors were 8% off HSE06's."}, "notes": ["A carrier's mass is the harmonic mean over directions.", "The distance to the next band is the least at one k-point, among the states within 0.1 eV of the edge.", "A density-of-states mass gives the effective density of states at 300 K, and can lie under the conductivity mass where a band isn't parabolic.", "Values are capped at 50 mₑ. A heavier mass is only rough, and the interpolation's noise can make it far too light.", "Coordinates of k are in the reciprocal axes of the conventional cell.", "The remaining notes are on the crystal's structure and ground state.", "The gap in r²SCAN is typically 20 to 30% too narrow, by our tests."], "structure": {"cell": {"a": 4.938, "b": 8.105, "c": 8.615, "alpha": 88.46, "beta": 90.37, "gamma": 84.15}, "sites": [["Mg", "1a", -0.0022, 0.0064, -0.0038], ["Al", "1a", 0.5659, 0.7552, 0.1169], ["Al", "1a", 0.7943, 0.9674, 0.6082], ["Si", "1a", 0.0774, 0.8713, 0.2996], ["Si", "1a", 0.1069, 0.2568, 0.2127], ["Si", "1a", 0.3033, 0.8359, 0.7837], ["Si", "1a", 0.4115, 0.4625, 0.7011], ["Si", "1a", 0.6091, 0.3792, 0.0267], ["Si", "1a", 0.8973, 0.3488, 0.5284], ["O", "1a", -0.0097, 0.9289, 0.7834], ["O", "1a", 0.1684, 0.0619, 0.2572], ["O", "1a", 0.1714, 0.3728, 0.6245], ["O", "1a", 0.2929, 0.6386, 0.7683], ["O", "1a", 0.3408, 0.7477, 0.2673], ["O", "1a", 0.3783, 0.3225, 0.1442], ["O", "1a", 0.386, 0.8776, 0.9641], ["O", "1a", 0.4768, 0.9158, 0.6549], ["O", "1a", 0.525, 0.3442, 0.8501], ["O", "1a", 0.6822, 0.5613, 0.052], ["O", "1a", 0.6556, 0.4873, 0.5808], ["O", "1a", 0.7961, 0.1724, 0.5565], ["O", "1a", 0.8507, 0.8641, 0.1561], ["O", "1a", 0.8886, 0.2467, 0.0629], ["O", "1a", 0.948, 0.8489, 0.4642], ["O", "1a", 0.9689, 0.3726, 0.3434]], "relaxed_in": "r²SCAN", "starting_structure": "a calculated one from the Alexandria database"}, "values": {"electron_mass_mₑ": 0.56, "electron_masses_by_direction_mₑ": {"at 30° from [1−10]": 0.54, "at 20° from [111]": 0.56, "at 18° from [01−1]": 0.58}, "electron_density_of_states_mass_mₑ": 0.55, "effective_density_of_conduction_states_at_300_K_per_cm3": 1e+19, "conduction_bottom_at": "Γ", "distance_to_the_next_conduction_band_eV": 2.05, "hole_mass_mₑ": 22, "hole_masses_by_direction_mₑ": {"at 6° from [110]": 15, "at 29° from [1−10]": 19, "at 12° from the normal to the ab plane": "over 50"}, "hole_density_of_states_mass_mₑ": 16, "effective_density_of_valence_states_at_300_K_per_cm3": 1.6e+21, "valence_top_at": "zone-boundary point k = (0.5, 0, −0.5)", "distance_to_the_next_valence_band_eV": 0.03}, "ground_state": {"method": "r²SCAN", "program": "dft", "energy_above_hull_meV_per_atom": 70, "magnetic_order": "none"}, "notes_on_the_results": {"notes": ["Holes, whose edge lies at the zone-boundary point k = (0.5, 0, −0.5): 15.2 mₑ at 6° from [110], 19.3 at 29° from [1−10] and 58 at 12° from the normal to the ab plane, with a harmonic mean of 22.3. Their density-of-states mass, with all bands and valleys, is 16.3 mₑ. At the edge's own wavevector, the next band lies 0.10 eV lower. Among the states within 0.1 eV of the edge, that vertical distance falls to about 0.03 eV."]}, "run_times": {"this_property": ["r²SCAN single point with band energies, 5 runs (25 atoms, 32 k-points): from 22 s (bands at 85 k-points) to 48 s (bands at 320 k-points) on 16 vCPUs (AMD EPYC), summing to 2.7 min.", "r²SCAN single point with band energies (25 atoms, 32 k-points, bands at 1 k-point): 20 s on 4 vCPUs (AMD EPYC).", "BoltzTraP2, band interpolation and Boltzmann transport (25 atoms, 6 bands, 551 irreducible k-points): 7 s on 4 vCPUs (AMD EPYC).", "Together these used 45 vCPU-minutes."]}}